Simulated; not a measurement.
{"formula": "Sr2ScInS5", "space_group": "Cmc2_1", "property": "elastic stiffness", "method": {"name": "r²SCAN, from the stresses under strains of about 1% with the atoms relaxed, at 0 K", "program": "dft", "known_error": "In our tests of r²SCAN on semiconductors and insulators without moments, the bulk modulus was typically 6% from the measured one (167 crystals), and the shear modulus 4%, mostly too high (57)."}, "notes": ["The constants are the independent ones, in Voigt's notation, with x along a and y in the plane of a and b.", "The first three moduli are a polycrystal's, as Hill's means of Reuss's and Voigt's bounds, and they give the sound speeds and the Debye temperature. The hydrostatic bulk modulus is a single crystal's, in the limit of zero pressure. The minimum conductivity is Cahill's estimate of what vibrations alone would carry in the same solid fully disordered, at high temperature, and isn't the crystal's.", "An elastically stable crystal can still have unstable vibrations.", "The remaining notes are on the crystal's structure and ground state.", "The gap in r²SCAN is typically 20 to 30% too narrow, by our tests."], "values": {"bulk_modulus_GPa": 45.8, "shear_modulus_GPa": 27.3, "young_modulus_GPa": 68.3, "poisson_ratio": 0.25, "elastically_stable": true, "elastic_constants_GPa": {"C11": 112, "C12": 23.7, "C13": 28.7, "C22": 64.2, "C23": 34.5, "C33": 69.0, "C44": 29.2, "C55": 29.6, "C66": 30.9}, "density_g_per_cm3": 3.85, "hydrostatic_bulk_modulus_GPa": 45.0, "bulk_modulus_bounds_GPa": [45.0, 46.5], "shear_modulus_bounds_GPa": [26.1, 28.5], "universal_anisotropy_index": 0.48, "bulk_over_shear_modulus": 1.68, "young_moduli_along_x_y_z_GPa": [97.8, 46.1, 48.0], "linear_compressibilities_along_x_y_z_per_TPa": [4.95, 9.66, 7.6], "longitudinal_sound_speed_km_per_s": 4.62, "transverse_sound_speed_km_per_s": 2.66, "mean_sound_speed_km_per_s": 2.96, "debye_temperature_K": 306, "minimum_lattice_thermal_conductivity_W_per_m_K": 0.67}, "structure": {"cell": {"a": 3.955, "b": 17.206, "c": 12.544}, "sites": [["Sr", "4a", 0, 0.1127, 0], ["Sr", "4a", 0, 0.1371, 0.3694], ["Sc", "4a", 0, 0.2164, 0.6573], ["In", "4a", 0, 0.4514, 0.2336], ["S", "4a", 0, 0.0561, 0.6186], ["S", "4a", 0, 0.2847, 0.0225], ["S", "4a", 0, 0.3094, 0.299], ["S", "4a", 0, 0.3599, 0.679], ["S", "4a", 0, 0.4941, 0.9088]], "relaxed_in": "r²SCAN", "starting_structure": "a calculated one from the Alexandria database"}, "ground_state": {"method": "r²SCAN", "program": "dft", "energy_above_hull_meV_per_atom": 22, "magnetic_order": "none"}, "run_times": {"this_property": ["r²SCAN relaxation in a fixed cell for the elastic constants, 7 runs (18 atoms, 81 k-points): from 23 s (4 steps) to 50 s (6 steps) on 16 vCPUs (AMD EPYC), summing to 4.8 min."]}}